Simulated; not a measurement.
{"formula": "RbNaPb2As2", "space_group": "P3m1", "property": "band gap", "method": {"name": "HSE06, without phonons or spin–orbit coupling, but for the values that name the coupling", "program": "dft", "known_error": "In our tests on 56 compounds of Tl, Pb or Bi, HSE06 without spin–orbit coupling missed the measured gap by 0.5 eV on average, and was usually too wide."}, "notes": ["HSE06's band edges were sought on its k-mesh, at points where the ground state's bands lie at or near their edges, and where its own levels pointed to a narrower gap. So a place that symmetry doesn't fix is usually taken from those bands, and is only rough.", "The change that spin–orbit coupling makes to the gap is from HSE06 made self-consistent with it.", "The gap with the coupling is the one to compare with measurement.", "In our tests on 16 gaps under 4 eV, HSE06 with the coupling was 0.2 eV narrower than measured on average, and it can be 1 eV narrower in an ionic crystal.", "Coordinates of k are in the reciprocal axes of the conventional cell.", "The remaining notes are on the crystal's structure and ground state.", "The ground state's two gaps alone don't show whether spin–orbit coupling has inverted the bands."], "caution": "Some of these results are doubtful; see the notes after them.", "structure": {"cell": {"a": 4.255, "c": 11.932}, "sites": [["Rb", "1a", 0, 0, 0], ["Na", "1b", "1/3", "2/3", 0.4957], ["Pb", "1c", "2/3", "1/3", 0.3029], ["Pb", "1c", "2/3", "1/3", 0.7532], ["As", "1a", 0, 0, 0.6367], ["As", "1b", "1/3", "2/3", 0.1887]], "relaxed_in": "r²SCAN+rVV10", "starting_structure": "a calculated one from the Open Quantum Materials Database"}, "values": {"band_gap_eV": 0.53, "gap_type": "indirect", "valence_top_at": "near k = (0.06, 0.05, 0.01)", "conduction_bottom_at": "Γ", "least_direct_gap_eV": 0.78, "least_direct_gap_at": "near k = (0.05, 0, 0)", "band_gap_with_spin_orbit_eV": 0.31, "least_direct_gap_with_spin_orbit_eV": 0.39}, "ground_state": {"method": "r²SCAN+rVV10", "program": "dft", "energy_above_hull_meV_per_atom": 3, "band_gap_eV": 0.46, "band_gap_with_spin_orbit_eV": 0.27, "magnetic_order": "none"}, "notes_on_the_results": {"notes": ["At their nearest, the two edges' k-points lie 0.16 Å⁻¹ apart.", "In so narrow a gap the coupling may have inverted the bands, which this calculation doesn't check."]}, "run_times": {"this_property": ["HSE06 single point with band energies (6 atoms, 144 k-points, bands at 5 k-points): 61 s on 16 vCPUs (Intel Xeon).", "HSE06+SOC single point with band energies, 4 runs (6 atoms, 144 k-points): from 9.4 min (bands at 4 k-points) to 22 min (bands at 11 k-points) on 16 vCPUs (Intel Xeon), summing to 63 min.", "Together these used 17 vCPU-hours."]}}